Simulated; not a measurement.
{"what": "The passage of one W atom through monolayer 1H-WSe₂ with no defect, at 2% biaxial tension.", "series": ["Metals through monolayer 1H-WSe₂ with no defect, at 2% biaxial tension (the metal changes)", "W through monolayer 1H-WSe₂ with no defect, under biaxial tension (the strain changes)"], "method": "Plane-wave PAW DFT in our DFT code, with a smooth cutoff about 450 eV, Gaussian smearing of 0.01 eV, a dipole correction and a search for lower electronic states at each minimum and top. Structures, and every value that names no other method, are from r²SCAN+rVV10 on Γ alone, at its own lattice constant. The values of HSE06+rVV10, rev-vdW-DF2, RPBE are single points at those structures, and not their own minima or saddles. HSE06's rVV10 has our DFT code's own fitted damping. RPBE has no dispersion. VASP 6.6.1 repeated r²SCAN+rVV10's single points with its own PAW datasets, at 600 eV. Each value under energies includes the change that r²SCAN+rVV10 gave on a Γ-centred 3×3 k-mesh. The periodic cell is neutral, with one guest, and the sheet free-standing, with no substrate, metal film or field. Energies are static, with no zero-point or thermal terms, and with collinear spin and no spin–orbit coupling.", "search": "The learned potential PET-MAD-S 1.6 proposed the structures: it dropped the atom on up to ten spots of each face (or of one, where they're alike) and put it at 16 random places in the sheet, all within 2.5 Å of the cell's middle, and relaxed 10 ways through, of which 3 had their minima relaxed in DFT. The minima and tops given here were then relaxed in r²SCAN+rVV10, with every atom free and the cell fixed, the tops by a climbing elastic band. The atom was also dropped on any of the usual sites that those lacked, and straight over the potential's best landing, in r²SCAN+rVV10 itself. The path is the lowest over all those hops, which may be joined through copies by symmetry. Hops that looked far lower than the highest weren't climbed. No path was tried on which the atom stays behind in place of one of the sheet's, so a lower route may exist.", "lab_check": "The barriers are unchecked, as we found no measured one for a metal's passage through a known opening. Against related measurements, mostly on supported sheets or bulk crystals, r²SCAN+rVV10 missed two of our marks. Taking a top under the free atom's energy plus 0.3 eV as passable, it gave 4 of 5 reported outcomes (3 of them inferred with DFT's help), but not the only one that was blocked, Au at bilayer silica. For K on graphene it gave a binding 46% (0.46 eV) stronger, and a height just over 7% lower, than those on graphite, against marks of 25% and 7%. It met our marks on 6 bond lengths in graphene's holes (1.2% off on average; 4 are EXAFS fits of N-doped carbon powders) and on adatoms' sites and magnetism (5 of 6 right, but not Co's site).", "known_errors": "The search can miss a lower path or minimum. A second one, with other random starts and twice the effort, moved 5 of 58 random cases' barriers by over 0.1 eV: one down by 0.4 eV (53%), and four up by 8 to 14%. Another learned potential led DFT to a barrier over 0.1 eV lower in 2 of 27 (by 4 to 5%), and to such a deeper minimum in 1 of 28 (by 7% of its binding). Cells about twice as large moved 10 barriers by 0.05 eV on average (1.5% of their mean, but 45% of the smallest), and their binding energies by up to 7%, though the cases that depend most on the k-mesh weren't among them. In 4 cases VASP, on the same structures, differed by up to 0.02 eV in the barrier (at most 8%) and up to 0.13 eV in the binding energy (29% of that one).", "definitions": "A minimum counts if the guest has pulled none of the sheet's atoms from its place, or else only where no other was found. A landing is the lowest such one that an atom dropped from that side relaxed into, which can lie within the sheet, or at which the proposed paths stopped at over 2.2 Å from the middle on that side, if the way from there has the same top. A barrier is the path's top over that landing, so it leaves out the energy to get away again afterwards. The binding energy is the free atom's and the empty sheet's, less that of the deepest minimum that counts, which needn't lie on the path. A height is over the sheet's middle plane, as that lies about the atom. The solid metal is bcc W.", "doubts": ["Some of these results are doubtful; see the notes after them."], "empty_sheet": {"cell": "W27Se54", "unstrained_lattice_constant_A": 3.299, "faces_are_alike": true, "widest_straight_channel_radius_to_the_nuclei_A": 1.94, "cell_moment_muB": {"r²SCAN+rVV10": 0.0, "HSE06+rVV10": 0.0, "rev-vdW-DF2": 0.0, "RPBE": 0.0, "r²SCAN+rVV10 in VASP": 0.0}, "highest_filled_and_lowest_empty_level_from_the_upper_vacuum_eV": {"r²SCAN+rVV10": [-5.44, -3.98], "HSE06+rVV10": [-5.65, -3.86]}}, "free_atom_moment_muB": {"r²SCAN+rVV10": 6.0, "HSE06+rVV10": 6.0, "rev-vdW-DF2": 6.0, "RPBE": 6.0, "r²SCAN+rVV10 in VASP": 6.0}, "outcome": "A trap lies on the path, out of which the atom has to climb about 3.1 eV in r²SCAN+rVV10, more than the barrier from above. In r²SCAN+rVV10 the cell's moment is 6 μB at the upper landing and 4 at the top, so the barrier assumes that the spin changes freely on the way. In its deepest minimum the guest has opened a bond of the sheet, and pushed one W 1.5 Å from its site. That minimum still counts, as each atom keeps at least half of its bonds.", "energies": {"barrier_from_above_eV": {"r²SCAN+rVV10": 0.33, "HSE06+rVV10": 0.26, "rev-vdW-DF2": 0.13, "RPBE": 0.27, "r²SCAN+rVV10 in VASP": 0.34}, "binding_energy_eV": {"r²SCAN+rVV10": 4.0, "HSE06+rVV10": 4.54, "rev-vdW-DF2": 4.31, "RPBE": 2.92, "r²SCAN+rVV10 in VASP": 4.01}, "top_over_the_free_atom_eV": {"r²SCAN+rVV10": -0.96, "HSE06+rVV10": -1.01, "rev-vdW-DF2": -1.31, "RPBE": -0.42, "r²SCAN+rVV10 in VASP": -0.96}, "top_over_the_deepest_minimum_eV": {"r²SCAN+rVV10": 3.05, "HSE06+rVV10": 3.52, "rev-vdW-DF2": 3.0, "RPBE": 2.5, "r²SCAN+rVV10 in VASP": 3.05}, "deepest_minimum_over_the_solid_metal_eV": {"r²SCAN+rVV10": 4.35}, "top_over_the_solid_metal_eV": {"r²SCAN+rVV10": 7.4}}, "agreement": {"barrier_from_above": "The 4 functionals span 0.20 eV (61% of r²SCAN+rVV10's value), and agree on the sign.", "binding_energy": "The 4 functionals span 1.62 eV (40% of r²SCAN+rVV10's value), and agree on the sign.", "top_over_the_free_atom": "The 4 functionals span 0.89 eV (93% of r²SCAN+rVV10's value), and agree on the sign."}, "landing_from_above": {"height_A": 3.17, "nearest_neighbours_A": {"Se": [2.56, 2.56, 2.56], "W": [3.15]}, "guest_hirshfeld_moment_muB": 4.21, "guest_bader_charge_e": 0.44, "largest_move_of_a_sheet_atom_A": 0.13, "cell_moment_muB": {"r²SCAN+rVV10": 6.0, "HSE06+rVV10": 6.0, "rev-vdW-DF2": 6.0, "RPBE": 6.0, "r²SCAN+rVV10 in VASP": 6.0}, "highest_filled_and_lowest_empty_level_from_the_upper_vacuum_eV": {"r²SCAN+rVV10": [-4.61, -4.11], "HSE06+rVV10": [-4.71, -4.01]}}, "deepest_minimum": {"height_A": -0.0, "nearest_neighbours_A": {"Se": [2.51, 2.51, 2.6, 2.6, 2.7, 2.7], "W": [2.58, 2.58, 2.69]}, "guest_hirshfeld_moment_muB": 0.0, "guest_bader_charge_e": 0.96, "sheet_bonds_opened": ["Se–W from 2.54 to 4.00 Å", "Se–W from 2.54 to 4.00 Å"], "sheet_bonds_made": ["Se–W from 4.22 to 2.70 Å", "Se–W from 4.22 to 2.70 Å"], "largest_move_of_a_sheet_atom_A": 1.54, "cell_moment_muB": {"r²SCAN+rVV10": 0.0, "HSE06+rVV10": 0.0, "rev-vdW-DF2": 0.0, "RPBE": 0.0, "r²SCAN+rVV10 in VASP": 0.0}, "highest_filled_and_lowest_empty_level_from_the_upper_vacuum_eV": {"r²SCAN+rVV10": [-4.79, -4.12], "HSE06+rVV10": [-5.05, -4.02]}}, "top_of_the_path": {"height_A": 2.87, "nearest_neighbours_A": {"Se": [2.4, 2.5, 2.5], "W": [2.86]}, "guest_hirshfeld_moment_muB": 2.98, "guest_bader_charge_e": 0.62, "largest_move_of_a_sheet_atom_A": 0.37, "cell_moment_muB": {"r²SCAN+rVV10": 4.0, "HSE06+rVV10": 4.0, "rev-vdW-DF2": 4.0, "RPBE": 4.0, "r²SCAN+rVV10 in VASP": 4.0}, "highest_filled_and_lowest_empty_level_from_the_upper_vacuum_eV": {"r²SCAN+rVV10": [-4.3, -4.02], "HSE06+rVV10": [-4.37, -3.83]}, "energy_of_bending_the_sheet_alone_eV": 0.66}, "lower_minimum_with_an_atom_of_the_sheet_out_of_its_place": {"under_the_deepest_that_counts_eV": 0.26, "height_A": -1.18, "from_the_axis_A": 1.94, "nearest_neighbours_A": {"Se": [2.29, 2.75], "W": [2.57, 2.57, 2.57]}, "sheet_bonds_opened": ["Se–W from 2.54 to 4.25 Å", "Se–W from 2.54 to 4.25 Å", "Se–W from 2.54 to 4.25 Å"]}, "path": {"about": "From above to below, in r²SCAN+rVV10, without the finer mesh. Energies count from the landing from above, and the images' include the smearing's entropy.", "steps": [{"minimum_eV": 0.0, "height_A": 3.17, "nearest_neighbours_A": {"Se": [2.56, 2.56, 2.56], "W": [3.15]}}, {"hop": "climbed", "top_eV": 0.33, "images_height_A": [3.17, 2.87, 2.16, 1.82, 1.48], "images_eV": [0.0, 0.33, -0.04, -0.54, -1.15], "images_cell_moment_muB": [6.0, 4.0, 4.0, 0.0, 0.0]}, {"minimum_eV": -1.15, "height_A": 1.48, "nearest_neighbours_A": {"W": [2.34, 2.92, 2.92], "Se": [2.42, 2.42, 2.66, 2.75]}}, {"hop": "climbed", "top_eV": -0.62, "images_height_A": [1.48, 1.36, 1.12, 0.86, 0.66, 0.19, -0.0], "images_eV": [-1.15, -0.97, -0.62, -1.04, -1.6, -2.37, -2.79], "images_cell_moment_muB": [0, 0, 0, 0, 0, 0, 0]}, {"minimum_eV": -2.79, "height_A": -0.0, "nearest_neighbours_A": {"Se": [2.51, 2.51, 2.6, 2.6, 2.7, 2.7], "W": [2.58, 2.58, 2.69]}}, {"hop": "a copy of another by symmetry", "top_eV": -0.62, "images_height_A": [0.0, -0.19, -0.66, -0.86, -1.12, -1.36, -1.48], "images_eV": [-2.79, -2.37, -1.6, -1.04, -0.62, -0.97, -1.15], "images_cell_moment_muB": [0, 0, 0, 0, 0, 0, 0]}, {"minimum_eV": -1.15, "height_A": -1.48, "nearest_neighbours_A": {"W": [2.34, 2.92, 2.92], "Se": [2.42, 2.42, 2.66, 2.75]}}, {"hop": "a copy of another by symmetry", "top_eV": 0.33, "images_height_A": [-1.48, -1.82, -2.16, -2.87, -3.17], "images_eV": [-1.15, -0.54, -0.04, 0.33, 0.0], "images_cell_moment_muB": [0.0, 0.0, 4.0, 4.0, 6.0]}, {"minimum_eV": 0.0, "height_A": -3.17, "nearest_neighbours_A": {"Se": [2.56, 2.56, 2.56], "W": [3.15]}}]}, "structures": {"about": "Cartesian positions in Å, from r²SCAN+rVV10, of the guest and of 24 of the sheet's atoms about its way.", "cell": [[15.143, 8.743, 0.0], [-15.143, 8.743, 0.0], [0.0, 0.0, 17.0]], "empty": ["W 3.37 1.94 0.00", "W 0.00 1.94 0.00", "Se 1.68 0.97 1.64", "Se 1.68 0.97 -1.64", "Se 0.00 3.89 1.64", "Se 0.00 3.89 -1.64", "W -3.36 -3.89 0.00", "Se -1.68 -4.86 1.64", "Se -1.68 -4.86 -1.64", "W 0.00 -3.89 0.00", "W -1.68 -0.97 0.00", "Se 0.00 -1.94 1.64", "Se 0.00 -1.94 -1.64", "W 1.68 -0.97 0.00", "Se 3.37 -1.94 1.64", "Se 3.37 -1.94 -1.64", "W -5.05 -0.97 0.00", "Se -3.37 -1.94 1.64", "Se -3.37 -1.94 -1.64", "Se -5.05 0.97 1.64", "Se -5.05 0.97 -1.64", "W -3.37 1.94 0.00", "Se -1.68 0.97 1.64", "Se -1.68 0.97 -1.64"], "landing_from_above": ["W -1.68 -0.97 3.25", "W 3.37 1.95 -0.01", "W 0.03 1.96 0.01", "Se 1.71 0.99 1.66", "Se 1.68 0.97 -1.64", "Se 0.01 3.91 1.64", "Se 0.00 3.88 -1.65", "W -3.37 -3.92 0.01", "Se -1.68 -4.89 1.66", "Se -1.68 -4.86 -1.64", "W 0.00 -3.92 0.01", "W -1.68 -0.97 0.10", "Se 0.09 -2.00 1.72", "Se -0.02 -1.93 -1.57", "W 1.71 -0.96 0.01", "Se 3.39 -1.95 1.64", "Se 3.36 -1.94 -1.65", "W -5.07 -0.96 0.01", "Se -3.46 -2.00 1.72", "Se -3.34 -1.93 -1.57", "Se -5.07 0.99 1.66", "Se -5.05 0.97 -1.64", "W -3.39 1.96 0.01", "Se -1.68 1.08 1.72", "Se -1.68 0.95 -1.57"], "deepest_minimum": ["W -0.32 -0.20 0.00", "W 3.33 1.89 0.00", "W -0.01 2.37 0.00", "Se 1.59 0.88 1.57", "Se 1.59 0.88 -1.58", "Se 0.02 4.12 1.73", "Se 0.02 4.12 -1.73", "W -3.38 -4.01 0.00", "Se -1.67 -4.88 1.65", "Se -1.67 -4.88 -1.65", "W 0.05 -4.01 0.00", "W -3.01 -0.20 0.00", "Se 0.13 -2.05 1.63", "Se 0.13 -2.05 -1.64", "W 2.02 -1.29 0.00", "Se 3.57 -2.09 1.74", "Se 3.57 -2.09 -1.74", "W -5.35 -1.29 0.00", "Se -3.46 -2.05 1.64", "Se -3.46 -2.05 -1.64", "Se -4.92 0.88 1.58", "Se -4.92 0.88 -1.58", "W -3.32 2.37 0.00", "Se -1.67 1.25 1.68", "Se -1.67 1.25 -1.69"], "top_of_the_path": ["W -1.68 -0.85 2.99", "W 3.37 1.95 0.00", "W 0.04 1.96 0.04", "Se 1.72 0.99 1.68", "Se 1.68 0.98 -1.63", "Se 0.03 3.93 1.65", "Se 0.00 3.87 -1.64", "W -3.36 -3.94 0.01", "Se -1.68 -4.90 1.65", "Se -1.68 -4.86 -1.65", "W 0.00 -3.94 0.01", "W -1.68 -0.99 0.13", "Se 0.11 -2.03 1.72", "Se -0.02 -1.93 -1.55", "W 1.71 -0.94 0.02", "Se 3.40 -1.95 1.64", "Se 3.35 -1.93 -1.64", "W -5.08 -0.94 0.02", "Se -3.48 -2.03 1.72", "Se -3.34 -1.93 -1.55", "Se -5.09 0.99 1.68", "Se -5.04 0.98 -1.63", "W -3.41 1.96 0.04", "Se -1.68 1.27 1.86", "Se -1.68 0.93 -1.52"]}, "notes_on_the_results": {"doubts": ["The top is a crossing of two electronic states, and not a smooth saddle. Other functionals would put that crossing elsewhere, so their single points there are probably too low."]}, "run_times": ["relaxation with r²SCAN+rVV10 in our DFT code (3 atoms): 8 s on 8 vCPUs (AMD EPYC).", "starting structures, relaxed by the learned potential PET-MAD-S 1.6 (81 atoms): 60 s on 4 vCPUs (AMD EPYC).", "r²SCAN+rVV10 relaxations in our DFT code, with searches for lower electronic states, 18 runs (81 to 82 atoms): 211 to 1,180 s each on 16 vCPUs (AMD EPYC, Intel Xeon).", "a search for resting places and paths, by the learned potential PET-MAD-S 1.6 (82 atoms): 1,062 s on 8 vCPUs (AMD EPYC).", "r²SCAN+rVV10 climbing elastic band in our DFT code, with a search for lower electronic states at its top, 8 runs (82 atoms): 643 to 1,624 s each on 16 vCPUs (AMD EPYC).", "single points in our DFT code, with searches for lower electronic states, by r²SCAN+rVV10, rev-vdW-DF2, RPBE, 5 runs (1 to 82 atoms): 36 to 3,395 s each on 16 vCPUs (AMD EPYC, Intel Xeon).", "HSE06+rVV10 single point in our DFT code, started from r²SCAN+rVV10's, with searches for lower electronic states, 3 runs (82 atoms): 3,929 to 6,581 s each on 16 vCPUs (Intel Xeon).", "single points in our DFT code, with searches for lower electronic states, by r²SCAN+rVV10 (81 atoms): 595 s on 16 vCPUs (Intel Xeon).", "HSE06+rVV10 single point in our DFT code, started from r²SCAN+rVV10's, with searches for lower electronic states, 2 runs (1 to 81 atoms): 16 to 38 s each on one H200.", "r²SCAN+rVV10 relaxation of the solid metal in our DFT code (1 atoms): 9 s on 8 vCPUs (AMD EPYC)."]}